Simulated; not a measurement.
{"formula": "Ti6Ge5", "space_group": "Ibam", "property": "phonon-limited electrical resistivity", "method": {"name": "Harmonic phonons and their coupling to the electrons by linear response in r²SCAN, without spin–orbit coupling, and then the Boltzmann equation, whose result our own script scales to the converged plasma energy", "program": "dft", "known_error": "In our tests it gave 0.35 to 1.6 times the measured resistivities of 37 compounds, and typically 0.85 times."}, "notes": ["The mesh of phonons stands for a supercell 16 Å wide. The electrons' smearing of 0.4 eV, with which the phonons were calculated, can hide a weak charge-density wave. For the sums over the Fermi surface, the phonons and their coupling were interpolated onto a much denser mesh.", "The resistivity that is given without an axis is the inverse of the conductivity's mean over directions, the mean free path is a mean too, and the plasma energy a root mean square.", "In our tests on 20 superconductors, λ in r²SCAN was typically 1.5 times the value inferred from experiment."], "caution": "Some of these results are doubtful; see the notes after them.", "structure": {"cell": {"a": 7.933, "b": 16.88, "c": 5.21}, "sites": [["Ti", "8g", 0, 0.3086, 0.25], ["Ti", "8j", 0.1132, 0.142, 0], ["Ti", "8j", 0.242, 0.4372, 0], ["Ge", "4a", 0, 0, 0.25], ["Ge", "8j", 0.0974, 0.5678, 0], ["Ge", "8j", 0.2005, 0.7892, 0]], "relaxed_in": "r²SCAN", "starting_structure": "a measured one from the Crystallography Open Database"}, "values": {"resistivity_300K_microohm_cm": 170, "resistivity_by_axis_300K_microohm_cm": {"a": 240, "b": 510, "c": 89}, "resistivity_rise_300K_percent_per_K": 0.37, "resistivity_77K_microohm_cm": 23, "resistivity_of_8nm_wire_along_best_of_three_axes_300K_microohm_cm": 98, "current_weighted_mean_free_path_300K_nm": 1.5, "drude_lifetime_300K_fs": 6.7, "electronic_thermal_conductivity_by_wiedemann_franz_300K_W_per_m_K": 4.2, "plasma_energy_eV": 2.0, "plasma_energy_by_axis_eV": {"a": 1.8, "b": 1.3, "c": 2.8}, "root_mean_square_fermi_speed_1e6_m_per_s": 0.16, "states_of_both_spins_at_fermi_level_per_eV_per_atom": 1.03, "electron_phonon_coupling_lambda": 0.77, "transport_electron_phonon_coupling": 0.74, "phonon_energy_below_which_half_of_the_transport_coupling_lies_meV": 19, "phonon_energy_below_which_half_of_the_resistivity_at_77K_lies_meV": 17}, "ground_state": {"method": "r²SCAN", "program": "dft", "energy_above_hull_meV_per_atom": 15, "magnetic_order": "none"}, "notes_on_the_results": {"notes": ["The density of states is averaged over much less than 0.1 eV, and a mean over that range differs from it.", "In μΩ cm, the resistivity is 1207 times the transport coupling, λ_tr, over the square of the plasma energy in eV, times 0.94 for how fully 300 K excites the phonons, and times 0.87 for the rest: the current favours the states that scatter least, and the bands change within kT of the Fermi level. The rise with temperature and the value at 77 K are by Ziman's formula, which at 77 K lay 10 to 80% above the full Boltzmann equation in our tests.", "The mean free path is so short that a real crystal's resistivity would begin to saturate, below the value given. The wire is a square one along c, the best of three directions at right angles, whose walls scatter every electron diffusely. Wires in other directions may differ: in our two tests on cubic metals, they gave up to 7% more in NiAl, and about twice as much in ReO₃.", "The mean free path isn't scaled to the converged plasma energy, and its convergence with the mesh for the Fermi surface wasn't checked. With an eighth of the points on the mesh for the Fermi surface, the resistivity comes out 1% lower, and the wire's differs by 2%. The full mesh's density of states is within 3% of the converged one. The phonons' own mesh wasn't refined. The phonons were calculated directly at none of the wavevectors that would double the primitive cell, so an instability there could be missed.", "The Fermi level lies on a narrow peak, where the density of states is 50% above its mean over about 0.2 eV either way. The smeared phonons don't feel that peak, and scattering would wash it out, so λ may be too high. Spin fluctuations are left out, and if they are strong here they would add to the resistivity."]}, "run_times": {"this_property": ["r²SCAN single point, 2 runs (22 atoms): 10 s (24 k-points) and 62 s (320 k-points) on 4 vCPUs (Intel Xeon).", "r²SCAN relaxation (22 atoms, 135 k-points, 3 steps): 3 s on one H100 GPU.", "r²SCAN DFPT electron–phonon coupling with its ground state, Boltzmann resistivity and Eliashberg equations (22 atoms, 72 k-points, 9-point q-mesh, 1,944-point fine k- and q-mesh): 4.1 h on 60 vCPUs (Intel Xeon).", "Together these used 244 vCPU-hours and 3 s of an H100."]}}